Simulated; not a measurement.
{"formula": "PbSnTe2", "space_group": "P4/mmm", "property": "electric field gradients and quadrupole couplings", "method": {"name": "r²SCAN+rVV10", "program": "dft", "known_error": "In our tests on 74 crystals, 83 quadrupole couplings of various elements lay typically 10% from the measured ones, and within 25% four times in five, though small ones can be far off."}, "notes": ["The gradients are for atoms at rest. Vzz is the tensor's principal value of largest size. A site's number counts its element's sites in the structure's order.", "Spin–orbit coupling is left out, which can move the gradients at and beside Pb, Sn and Te. In our tests it moved some heavy elements' by next to nothing, and Bi's in Bi₂Se₃ by over half.", "We haven't compared a gradient at Pb with measurement, so the known error doesn't cover it.", "The remaining notes are on the crystal's structure and ground state.", "Without spin–orbit coupling, the gap in r²SCAN+rVV10 of a compound of Pb, Bi or Po can be far wider than the real one, as it is in PbTe and Bi₂Te₃.", "With spin–orbit coupling a gap in r²SCAN+rVV10 is usually too narrow, so it needn't be nearer the real one than the gap without."], "values": {"sites": {"Pb": {"Vzz_1e21_V_per_m2": -0.32, "asymmetry": 0.0, "Vzz_axis": "along c (towards a neighbouring Te)"}, "Sn": {"Vzz_1e21_V_per_m2": 0.146, "asymmetry": 0.0}, "Te1": {"Vzz_1e21_V_per_m2": -5.75, "asymmetry": 0.0}, "Te2": {"Vzz_1e21_V_per_m2": 5.71, "asymmetry": 0.0}}}, "structure": {"cell": {"a": 4.537, "c": 6.414}, "sites": [["Pb", "1a", 0, 0, 0], ["Sn", "1d", 0.5, 0.5, 0.5], ["Te", "1b", 0, 0, 0.5], ["Te", "1c", 0.5, 0.5, 0]], "relaxed_in": "r²SCAN+rVV10", "starting_structure": "an ordered model of a disordered alloy, made by putting other elements into a structure from the Materials Project or the Crystallography Open Database and relaxing it with the learned potential PET-OMat"}, "ground_state": {"method": "r²SCAN+rVV10", "program": "dft", "energy_above_hull_meV_per_atom": 8, "magnetic_order": "none"}, "notes_on_the_results": {"notes": ["By Löwdin's projections, Pb's p orbital along the axis of Vzz holds 0.61 electrons, and the two across it 0.61 each on average. These counts move charge from anions to cations, so they compare only between sites with like neighbours, and to about 0.03 electron. In our tests an imbalance of under 0.2 electron followed the gradient poorly."]}, "run_times": {"this_property": ["r²SCAN+rVV10 single point with electric field gradients (4 atoms, 256 k-points): 5 s on 4 vCPUs (AMD EPYC).", "r²SCAN+rVV10 single point (4 atoms, 256 k-points): 7 s on 4 vCPUs (AMD EPYC).", "Together these used 48 vCPU-seconds."]}}